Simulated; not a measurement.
{"series": "dissociative adsorption, as the face changes (reaction: H₂S(g) → SH* + H*; crystal: GaAs; cover of the other sites: none)", "what_changes": "the face", "about": "These values are gathered from the members' own records, and the series may have further members that aren't given here. A pair of members is compared in the methods that have both. The methods disagree on it if two put it in opposite orders, each by more than any stated margin, and it's otherwise too close to tell if one is within that margin. Signs are counted likewise. A percentage is null where the mean size is within the margin. Agreement between methods doesn't show that they're right.", "quantities": [{"quantity": "the barrier from the lowest earlier minimum on the surface to the saddle, in eV"}, {"quantity": "the largest rise on the whole way from the reactants to the products, any desorption included, in eV"}, {"quantity": "the saddle's energy from the gas, in eV", "methods_and_checks": ["Plane-wave PAW DFT on slabs in the DFT code, with no zero-point terms. A learned potential proposed the structures, r²SCAN+rVV10 converged them, and any other method is a single point on those. This sort of step missed our check against measurements. Against 3 measured activation energies of hydrides' and HCl's sticking on Si(001) and Ge(001), with zero-point terms added and the lowest of our mechanisms for each, r²SCAN+rVV10 was off by 0.33 eV on average (98% of their mean size), and too low in each. On the same structures the error was 0.26 eV (77%) in HSE06-D3(BJ), 0.21 eV (62%) in rev-vdW-DF2, 0.19 eV (57%) in RPBE. An apparent activation energy of sticking is only a rough measure of the saddle's energy from the gas. RPBE has no dispersion term, so can put a state that dispersion binds, as it does a large adsorbed molecule, far too high. The methods' agreement is therefore also counted without it."], "members": [{"member": "(001)-c(4×4)α, at the two atoms of one dimer (bare Ga and bare As)", "r²SCAN+rVV10": 0.07, "HSE06-D3(BJ)": 0.05, "rev-vdW-DF2": 0.18, "RPBE": 0.57}, {"member": "(001)-c(4×4)β, at the two atoms of one dimer (bare As and bare As)", "note": "Its own record lists a doubt. ", "r²SCAN+rVV10": 1.14, "HSE06-D3(BJ)": 1.16, "rev-vdW-DF2": 1.05, "RPBE": 1.5}, {"member": "(001)-β2(2×4), at the two atoms of one dimer (bare As and bare As)", "note": "Its own record lists a doubt. Its barrier is out of a deeper well, in which a bond has already changed. ", "r²SCAN+rVV10": 0.54, "HSE06-D3(BJ)": 0.52, "rev-vdW-DF2": 0.53, "RPBE": 0.99}, {"member": "(110), at two bonded surface atoms (bare Ga and bare As)", "r²SCAN+rVV10": 0.12, "HSE06-D3(BJ)": 0.09, "rev-vdW-DF2": 0.24, "RPBE": 0.71, "ωB97M-V": 0.42}, {"member": "(111)A-2×2, at two bonded surface atoms (bare Ga and bare As)", "r²SCAN+rVV10": 0.2, "HSE06-D3(BJ)": 0.21, "rev-vdW-DF2": 0.3, "RPBE": 0.7, "ωB97M-V": 0.52}, {"member": "(111)B-2×2, at two atoms of one trimer (bare As and bare As)", "note": "Its own record lists a doubt. ", "r²SCAN+rVV10": 1.47, "HSE06-D3(BJ)": 1.5, "rev-vdW-DF2": 1.34, "RPBE": 1.64, "ωB97M-V": 1.87}], "agreement": {"margin": 0.03, "all methods but RPBE": {"on_each_member's_sign": {"agree": 6, "disagree": 0}, "on_each_pair's_order": {"agree": 15, "disagree": 0}}, "all methods": {"on_each_member's_sign": {"agree": 6, "disagree": 0}, "on_each_pair's_order": {"agree": 14, "disagree": 0, "too_close_to_tell": 1}}, "HSE06-D3(BJ) against r²SCAN+rVV10": {"on_each_member's_sign": {"agree": 6, "disagree": 0}, "on_each_pair's_order": {"agree": 15, "disagree": 0}, "mean_difference": -0.00167, "mean_absolute_difference_as_percent_of_the_mean_size": 3.7, "mean_absolute_difference_in_changes_between_members_as_percent_of_their_mean_size": 4.3}, "rev-vdW-DF2 against r²SCAN+rVV10": {"on_each_member's_sign": {"agree": 6, "disagree": 0}, "on_each_pair's_order": {"agree": 15, "disagree": 0}, "mean_difference": 0.0167, "mean_absolute_difference_as_percent_of_the_mean_size": 15.8, "mean_absolute_difference_in_changes_between_members_as_percent_of_their_mean_size": 18.8}, "ωB97M-V against r²SCAN+rVV10": {"on_each_member's_sign": {"agree": 3, "disagree": 0}, "on_each_pair's_order": {"agree": 3, "disagree": 0}, "mean_difference": 0.34, "mean_absolute_difference_as_percent_of_the_mean_size": 57.0, "mean_absolute_difference_in_changes_between_members_as_percent_of_their_mean_size": 7.4}, "RPBE against r²SCAN+rVV10": {"on_each_member's_sign": {"agree": 6, "disagree": 0}, "on_each_pair's_order": {"agree": 14, "disagree": 0, "too_close_to_tell": 1}, "mean_difference": 0.428, "mean_absolute_difference_as_percent_of_the_mean_size": 72.6, "mean_absolute_difference_in_changes_between_members_as_percent_of_their_mean_size": 24.7}}}, {"quantity": "the adsorption energy, in eV", "methods_and_checks": ["Plane-wave PAW DFT on slabs in the DFT code, with no zero-point terms. A learned potential proposed the structures, r²SCAN+rVV10 converged them, and any other method is a single point on those. This sort of step missed our check against measurements. Against 3 measured activation energies of hydrides' and HCl's sticking on Si(001) and Ge(001), with zero-point terms added and the lowest of our mechanisms for each, r²SCAN+rVV10 was off by 0.33 eV on average (98% of their mean size), and too low in each. On the same structures the error was 0.26 eV (77%) in HSE06-D3(BJ), 0.21 eV (62%) in rev-vdW-DF2, 0.19 eV (57%) in RPBE. An apparent activation energy of sticking is only a rough measure of the saddle's energy from the gas. RPBE has no dispersion term, so can put a state that dispersion binds, as it does a large adsorbed molecule, far too high. The methods' agreement is therefore also counted without it."], "members": [{"member": "(001)-c(4×4)α, at the two atoms of one dimer (bare Ga and bare As)", "r²SCAN+rVV10": -0.67, "HSE06-D3(BJ)": -0.73, "rev-vdW-DF2": -0.54, "RPBE": -0.2}, {"member": "(001)-c(4×4)β, at the two atoms of one dimer (bare As and bare As)", "note": "Its own record lists a doubt. ", "r²SCAN+rVV10": -0.25, "HSE06-D3(BJ)": -0.34, "rev-vdW-DF2": -0.23, "RPBE": 0.09}, {"member": "(001)-β2(2×4), at the two atoms of one dimer (bare As and bare As)", "note": "Its own record lists a doubt. Its barrier is out of a deeper well, in which a bond has already changed. ", "r²SCAN+rVV10": -0.78, "HSE06-D3(BJ)": -0.89, "rev-vdW-DF2": -0.66, "RPBE": -0.2}, {"member": "(110), at two bonded surface atoms (bare Ga and bare As)", "r²SCAN+rVV10": -0.86, "HSE06-D3(BJ)": -0.96, "rev-vdW-DF2": -0.74, "RPBE": -0.24, "ωB97M-V": -0.76}, {"member": "(111)A-2×2, at two bonded surface atoms (bare Ga and bare As)", "r²SCAN+rVV10": -0.45, "HSE06-D3(BJ)": -0.5, "rev-vdW-DF2": -0.36, "RPBE": -0.01, "ωB97M-V": -0.42}, {"member": "(111)B-2×2, at two atoms of one trimer (bare As and bare As)", "note": "Its own record lists a doubt. ", "r²SCAN+rVV10": -0.23, "HSE06-D3(BJ)": -0.33, "rev-vdW-DF2": -0.22, "RPBE": 0.03, "ωB97M-V": -0.23}], "agreement": {"margin": 0.03, "all methods but RPBE": {"on_each_member's_sign": {"agree": 6, "disagree": 0}, "on_each_pair's_order": {"agree": 14, "disagree": 0, "too_close_to_tell": 1}}, "all methods": {"on_each_member's_sign": {"agree": 3, "disagree": 1, "too_close_to_tell": 2}, "on_each_pair's_order": {"agree": 13, "disagree": 0, "too_close_to_tell": 2}}, "HSE06-D3(BJ) against r²SCAN+rVV10": {"on_each_member's_sign": {"agree": 6, "disagree": 0}, "on_each_pair's_order": {"agree": 14, "disagree": 0, "too_close_to_tell": 1}, "mean_difference": -0.085, "mean_absolute_difference_as_percent_of_the_mean_size": 15.7, "mean_absolute_difference_in_changes_between_members_as_percent_of_their_mean_size": 8.7}, "rev-vdW-DF2 against r²SCAN+rVV10": {"on_each_member's_sign": {"agree": 6, "disagree": 0}, "on_each_pair's_order": {"agree": 14, "disagree": 0, "too_close_to_tell": 1}, "mean_difference": 0.0817, "mean_absolute_difference_as_percent_of_the_mean_size": 15.1, "mean_absolute_difference_in_changes_between_members_as_percent_of_their_mean_size": 18.7}, "ωB97M-V against r²SCAN+rVV10": {"on_each_member's_sign": {"agree": 3, "disagree": 0}, "on_each_pair's_order": {"agree": 3, "disagree": 0}, "mean_difference": 0.0433, "mean_absolute_difference_as_percent_of_the_mean_size": 8.4, "mean_absolute_difference_in_changes_between_members_as_percent_of_their_mean_size": 15.9}, "RPBE against r²SCAN+rVV10": {"on_each_member's_sign": {"agree": 3, "disagree": 1, "too_close_to_tell": 2}, "on_each_pair's_order": {"agree": 13, "disagree": 0, "too_close_to_tell": 2}, "mean_difference": 0.452, "mean_absolute_difference_as_percent_of_the_mean_size": 83.6, "mean_absolute_difference_in_changes_between_members_as_percent_of_their_mean_size": 51.4}}}, {"quantity": "the reaction energy, in eV", "methods_and_checks": ["Plane-wave PAW DFT on slabs in the DFT code, with no zero-point terms. A learned potential proposed the structures, r²SCAN+rVV10 converged them, and any other method is a single point on those. This sort of step missed our check against measurements. Against 3 measured activation energies of hydrides' and HCl's sticking on Si(001) and Ge(001), with zero-point terms added and the lowest of our mechanisms for each, r²SCAN+rVV10 was off by 0.33 eV on average (98% of their mean size), and too low in each. On the same structures the error was 0.26 eV (77%) in HSE06-D3(BJ), 0.21 eV (62%) in rev-vdW-DF2, 0.19 eV (57%) in RPBE. An apparent activation energy of sticking is only a rough measure of the saddle's energy from the gas. RPBE has no dispersion term, so can put a state that dispersion binds, as it does a large adsorbed molecule, far too high. The methods' agreement is therefore also counted without it."], "members": [{"member": "(001)-c(4×4)α, at the two atoms of one dimer (bare Ga and bare As)", "r²SCAN+rVV10": -0.77, "HSE06-D3(BJ)": -0.84, "rev-vdW-DF2": -0.57, "RPBE": -0.27}, {"member": "(001)-c(4×4)β, at the two atoms of one dimer (bare As and bare As)", "note": "Its own record lists a doubt. ", "r²SCAN+rVV10": -0.24, "HSE06-D3(BJ)": -0.35, "rev-vdW-DF2": -0.14, "RPBE": 0.31}, {"member": "(001)-β2(2×4), at the two atoms of one dimer (bare As and bare As)", "note": "Its own record lists a doubt. Its barrier is out of a deeper well, in which a bond has already changed. ", "r²SCAN+rVV10": -0.33, "HSE06-D3(BJ)": -0.43, "rev-vdW-DF2": -0.23, "RPBE": 0.32}, {"member": "(110), at two bonded surface atoms (bare Ga and bare As)", "r²SCAN+rVV10": -0.95, "HSE06-D3(BJ)": -1.05, "rev-vdW-DF2": -0.77, "RPBE": -0.32, "ωB97M-V": -0.94}, {"member": "(111)A-2×2, at two bonded surface atoms (bare Ga and bare As)", "r²SCAN+rVV10": -0.68, "HSE06-D3(BJ)": -0.73, "rev-vdW-DF2": -0.45, "RPBE": -0.14, "ωB97M-V": -0.64}, {"member": "(111)B-2×2, at two atoms of one trimer (bare As and bare As)", "note": "Its own record lists a doubt. ", "r²SCAN+rVV10": -0.15, "HSE06-D3(BJ)": -0.28, "rev-vdW-DF2": -0.11, "RPBE": 0.41, "ωB97M-V": -0.19}], "agreement": {"margin": 0.03, "all methods but RPBE": {"on_each_member's_sign": {"agree": 6, "disagree": 0}, "on_each_pair's_order": {"agree": 14, "disagree": 0, "too_close_to_tell": 1}}, "all methods": {"on_each_member's_sign": {"agree": 3, "disagree": 3}, "on_each_pair's_order": {"agree": 13, "disagree": 0, "too_close_to_tell": 2}}, "HSE06-D3(BJ) against r²SCAN+rVV10": {"on_each_member's_sign": {"agree": 6, "disagree": 0}, "on_each_pair's_order": {"agree": 15, "disagree": 0}, "mean_difference": -0.0933, "mean_absolute_difference_as_percent_of_the_mean_size": 17.9, "mean_absolute_difference_in_changes_between_members_as_percent_of_their_mean_size": 8.8}, "rev-vdW-DF2 against r²SCAN+rVV10": {"on_each_member's_sign": {"agree": 6, "disagree": 0}, "on_each_pair's_order": {"agree": 14, "disagree": 0, "too_close_to_tell": 1}, "mean_difference": 0.142, "mean_absolute_difference_as_percent_of_the_mean_size": 27.2, "mean_absolute_difference_in_changes_between_members_as_percent_of_their_mean_size": 22.4}, "ωB97M-V against r²SCAN+rVV10": {"on_each_member's_sign": {"agree": 3, "disagree": 0}, "on_each_pair's_order": {"agree": 3, "disagree": 0}, "mean_difference": 0.00333, "mean_absolute_difference_as_percent_of_the_mean_size": 5.1, "mean_absolute_difference_in_changes_between_members_as_percent_of_their_mean_size": 10.0}, "RPBE against r²SCAN+rVV10": {"on_each_member's_sign": {"agree": 3, "disagree": 3}, "on_each_pair's_order": {"agree": 14, "disagree": 0, "too_close_to_tell": 1}, "mean_difference": 0.572, "mean_absolute_difference_as_percent_of_the_mean_size": 109.9, "mean_absolute_difference_in_changes_between_members_as_percent_of_their_mean_size": 17.3}}}]}